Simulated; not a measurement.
{"formula": "CrB3", "space_group": "R-3m", "property": "band gap and magnetic moments under pressure", "method": {"name": "r²SCAN, from cells of slightly less and more volume with the shape and atoms relaxed, at 0 K", "program": "dft", "known_error": "In our tests of r²SCAN on nine mostly stiff crystals without moments, the gap's dE/d ln V was on average 1.0 eV from the measured one and its dE/dP 7 meV per GPa, though a soft crystal's error per GPa can be many times that, and those tests say nothing of a magnet's slopes."}, "notes": ["The remaining notes are on the crystal's structure and ground state.", "r²SCAN puts the magnetic metals Cr, Fe and Co too low in energy beside many of their compounds, so one that has been made can seem unstable, most of all where that element is among its competing phases.", "In an intermetallic compound, boride, carbide or silicide of a transition metal, the gap in r²SCAN can be too wide as well as too narrow.", "r²SCAN can choose the wrong magnetic order, or give one to a crystal that really has none."], "structure": {"cell": {"a": 5.106, "c": 8.689}, "sites": [["Cr", "6c", 0, 0, 0.1655], ["B", "18f", 0.3325, 0, 0]], "relaxed_in": "r²SCAN", "starting_structure": "a guess, made by putting other elements into another crystal's structure, and relaxing or resizing it with learned potentials"}, "values": {"gap_slope_with_pressure_meV_per_GPa": -18.9, "gap_slope_with_log_volume_eV": 3.31, "least_direct_gap_slope_with_log_volume_eV": 2.88, "log_moment_slope_with_log_volume": 3.7, "hydrostatic_bulk_modulus_GPa": 175}, "ground_state": {"method": "r²SCAN", "program": "dft", "energy_above_hull_meV_per_atom": 71, "band_gap_eV": 0.7, "magnetic_order": "antiferromagnetic"}, "notes_on_the_results": {"notes": ["With 2% less and more volume (steps of 0.02 in ln V), and the shape and atoms relaxed, in the same magnetic order, the pressure changes by +3.64 and −3.36 GPa, which is a bulk modulus of 175 GPa. Each 1% of volume changes a by 0.18% and c by 0.65%.", "The r²SCAN gap changes by −67 meV when squeezed and by +66 meV when stretched, so dE/d ln V is 3.31 eV and dE/dP is −18.9 meV per GPa.", "The least direct gap changes by −55 meV when squeezed and by +61 meV when stretched, so its dE/d ln V is 2.88 eV and its dE/dP is −16.4 meV per GPa.", "The integral of the spin density's size, which is 0.46 μB per atom, changes by −7.61% when squeezed and by +7.18% when stretched, so d ln m/d ln V is 3.70."]}, "run_times": {"this_property": ["r²SCAN relaxation in a fixed cell, 5 runs (8 atoms, 9×9×9 k-mesh, spin-polarised): from 8 s (3 steps) to 12 s (4 steps) on 16 vCPUs (AMD EPYC), summing to 51 s.", "r²SCAN single point with band energies, 3 runs (8 atoms, 9×9×9 k-mesh, bands at 63 k-points, spin-polarised): 17 to 18 s each on 4 vCPUs (AMD EPYC), summing to 52 s.", "Together these used 17 vCPU-minutes."]}}